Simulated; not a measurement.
{"formula": "Pd4CuAg4", "space_group": "I4/mmm", "property": "orbital make-up of the electronic states", "method": {"name": "r²SCAN, with Löwdin's projections of the states", "program": "our DFT code", "known_error": "In our tests on 61 crystals, our DFT code and VASP agreed within 0.05 eV on a centre and 1 point on a share nine times in ten, but another choice of orbitals often changes a share by 10 to 60% of itself, and typically moves a centre by 0.1 eV, or by 0.3 for an early metal's d and 0.7 for a metal's p."}, "notes": ["Our DFT code projects the states on free atoms' orbitals, made orthogonal by Löwdin's method, and our own script averages over energy, so counts and shares are approximate.", "A shell's centre is the mean energy of the middle 80% of its filled states, over all its element's atoms, and its marks are the means around their 10% and 90% points. Its count includes its share of the bonds, so a formally empty shell has one too.", "Energies are from the Fermi level, and states are counted down to −12 eV. A shell may have gaps between its marks, so its centre is a mean and needn't be a level. Weight in a distant band can pull a mark far out, and the centre too.", "Densities of states are of both spins, and are converged to about 5%, except beside narrow peaks and in dips. Those at the Fermi level are averaged over about 0.1 eV, so beside a steep edge they take in its tail."], "caution": "Some of these results are doubtful; see the notes after them.", "values": {"filled_shells": {"Pd 4d": {"electrons_per_atom": 9.5, "centre_eV": -2.05, "lower_mark_eV": -4.4, "upper_mark_eV": -0.6}, "Cu 3d": {"electrons_per_atom": 9.8, "centre_eV": -2.06, "lower_mark_eV": -3.4, "upper_mark_eV": -1.1}, "Ag 4d": {"electrons_per_atom": 9.8, "centre_eV": -4.44, "lower_mark_eV": -5.6, "upper_mark_eV": -2.4}}, "states_at_the_fermi_level_per_eV_per_atom": 0.31, "mean_states_per_eV_per_atom_in_ranges_from_the_fermi_level": {"−1.5 to 0 eV": 1.41, "−0.3 to 0 eV": 0.48, "0 to 0.3 eV": 0.28, "0 to 1.5 eV": 0.26}, "shares_at_the_fermi_level_percent": {"Pd 4d": 50, "Ag 4d": 7, "Cu 3d": 3, "the rest": 40}, "states_at_the_fermi_level_per_eV_per_atom_of_its_element": {"Pd 4d": 0.35, "Cu 3d": 0.097, "Ag 4d": 0.048}}, "structure": {"cell": {"a": 8.352, "c": 4.009}, "sites": [["Pd", "8i", 0.3325, 0, 0], ["Cu", "2a", 0, 0, 0], ["Ag", "8h", 0.3352, 0.3352, 0]], "relaxed_in": "r²SCAN", "starting_structure": "a calculated one from the Alexandria database"}, "ground_state": {"method": "r²SCAN", "program": "our DFT code", "energy_above_hull_meV_per_atom": 42, "magnetic_order": "none"}, "notes_on_the_results": {"notes": ["Within 1.5 eV of the Fermi level the density of states, per eV and atom and averaged over about 0.1 eV, is highest (2.15) at −1.00 eV. Within 1.5 eV of the Fermi level it is lowest (0.24) at the upper end of that range.", "The rest of the states lies in shells that aren't named, such as most elements' outer s, or in no orbital, as between the atoms. At the Fermi level it is so large that the named shells are a poor description. Most metals' empty p shells aren't projected on, so their neighbours' counts and shares take in part of that weight."]}, "run_times": {"this_property": ["Our DFT code, r²SCAN single point with density of states (9 atoms, 10×10×10 k-mesh, 18×18×18 k-mesh for the density of states): 39 s on 16 vCPUs (AMD EPYC)."]}}